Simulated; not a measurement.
{"formula": "MgIrGe", "space_group": "Pnma", "property": "electric field gradients and quadrupole couplings", "method": {"name": "r²SCAN", "program": "dft", "known_error": "These runs use's own PAW data, which differ from the ground state's."}, "notes": ["The gradients are for atoms at rest. Vzz is the tensor's principal value of largest size. A coupling is the size of eQVzz/h, for the isotope's tabulated quadrupole moment Q (Stone, IAEA, INDC(NDS)-0833, 2021).", "Spin–orbit coupling is left out, which can move the gradients at and beside Ir. In our tests it moved some heavy elements' by next to nothing, and Bi's in Bi₂Se₃ by over half."], "caution": "Some of these results are doubtful; see the notes after them.", "values": {"sites": {"Mg": {"Vzz_1e21_V_per_m2": -1.53, "asymmetry": 0.17, "isotope": "25Mg", "quadrupole_coupling_size_MHz": 7.34, "highest_NQR_line_MHz": 2.19}, "Ir": {"Vzz_1e21_V_per_m2": 7.74, "asymmetry": 0.66, "Vzz_axis": "along b", "isotope": "191Ir", "quadrupole_coupling_size_MHz": 153, "highest_NQR_line_MHz": 81.7}, "Ge": {"Vzz_1e21_V_per_m2": 10.5, "asymmetry": 0.24, "isotope": "73Ge", "quadrupole_coupling_size_MHz": 50.0, "highest_NQR_line_MHz": 8.29}}}, "structure": {"cell": {"a": 6.629, "b": 4.115, "c": 7.181}, "sites": [["Mg", "4c", 0.0156, 0.25, 0.1685], ["Ir", "4c", 0.1594, 0.25, 0.541], ["Ge", "4c", 0.2922, 0.25, 0.8631]], "relaxed_in": "r²SCAN", "starting_structure": "a calculated one, made by putting other elements into a structure from the Materials Project or the Crystallography Open Database and relaxing it with the learned potential PET-OMat"}, "ground_state": {"method": "r²SCAN", "program": "dft", "energy_above_hull_meV_per_atom": 0, "magnetic_order": "none"}, "notes_on_the_results": {"notes": ["By Löwdin's projections in the DFT code, Ir's d orbitals hold 8.30 electrons, and dxy + dx²−y² − (dxz + dyz)/2 − dz² is +0.06, with z along the axis of Vzz. These counts move charge from anions to cations, so they compare only between sites with like neighbours, and to about 0.03 electron. A positive imbalance makes Vzz more positive, but uneven p orbitals, which aren't counted, often outweigh it.", "The gradient at Ir is less sure than the known error says.", "At Mg and Ge, a coarser mesh of k-points may change the gradient by up to a quarter, or by 0.04 × 10²¹ V/m² where it is small."]}, "run_times": {"this_property": ["r²SCAN single point with electric field gradients (12 atoms, 924 k-points): 2.7 min on 4 vCPUs (Intel Xeon).", "r²SCAN single point with electric field gradients on a coarser k-mesh as a check (12 atoms, 450 k-points): 29 s on 4 vCPUs (Intel Xeon).", "r²SCAN single point (12 atoms, 450 k-points): 45 s on 4 vCPUs (AMD EPYC).", "Together these used 16 vCPU-minutes."]}}